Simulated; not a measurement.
{"formula": "EuPd2P2", "space_group": "I4/mmm", "property": "magnetic ordering temperature, exchange couplings and magnons", "method": {"name": "r²SCAN+U (U = 5.4 eV on Eu) linear response, with a classical Monte Carlo", "program": "The DFT code and UppASD 6.0.2"}, "notes": ["The spins are turned slightly, with all the electrons free to relax, and the energy is mapped on E = −Σ J e·e over pairs of unit vectors, so a positive J favours parallel spins.", "The Curie–Weiss temperature is much rougher than an ordering temperature, and can have the wrong sign where couplings compete.", "A coupling's neighbours are the number of such pairs that an atom of its first site has, on average.", "The remaining notes are on the crystal's structure and ground state.", "r²SCAN puts Eu's filled 4f levels too high, which narrows the gap of a compound of divalent Eu or closes it, and its volume can be 5% too small.", "r²SCAN can choose the wrong magnetic order in a metal."], "caution": "Some of these results are doubtful; see the notes after them.", "structure": {"cell": {"a": 4.176, "c": 9.816}, "sites": [["Eu", "2a", 0, 0, 0], ["Pd", "4d", 0, 0.5, 0.25], ["P", "4e", 0, 0, 0.3876]], "relaxed_in": "r²SCAN", "starting_structure": "a calculated one from the Materials Project"}, "values": {"neel_temperature_K": 13, "mean_field_temperature_K": 22, "curie_weiss_temperature_K": -25, "model_keeps_the_order": true, "magnon_bandwidth_meV": 2.2, "mean_spins_with_what_they_induce_μB": {"Eu": 6.98}, "chief_couplings": [{"pair": "Eu–Eu", "distance_Å": 4.18, "neighbours": 2, "spins": "parallel", "J_meV": -0.06}, {"pair": "Eu–Eu", "distance_Å": 4.18, "neighbours": 2, "spins": "opposed", "J_meV": -0.03}, {"pair": "Eu–Eu", "distance_Å": 5.73, "neighbours": 8, "spins": "half opposed", "J_meV": -0.37}, {"pair": "Eu–Eu", "distance_Å": 5.91, "neighbours": 4, "spins": "opposed", "J_meV": -1.18}, {"pair": "Eu–Eu", "distance_Å": 8.23, "neighbours": 16, "spins": "half opposed", "J_meV": 0.07}, {"pair": "Eu–Eu", "distance_Å": 8.35, "neighbours": 4, "spins": "parallel", "J_meV": 0.09}, {"pair": "Eu–Eu", "distance_Å": 10.13, "neighbours": 8, "spins": "half opposed", "J_meV": 0.03}]}, "measured": ["The measured magnetic order is antiferromagnetic, at 2 K, by magnetisation measurements, on a single crystal (Drachuck et al., arXiv:1601.03025, 2016).", "The measured Néel temperature is 18.2 K, from magnetisation and resistivity, on a single crystal (Drachuck et al., arXiv:1601.03025, 2016).", "The measured Weiss temperature is −30 ± 3 K, from the magnetic susceptibility, on a single crystal (Drachuck et al., arXiv:1601.03025, 2016).", "A real order can be non-collinear, or repeat over a longer distance than any of the few arrangements that are calculated.", "A measured Weiss temperature is the intercept of a fit, and depends on the range that is fitted and on the crystal field as well as on the exchange.", "Measured: Curie-Weiss temperature -30 K (give or take 3, from the magnetic susceptibility, on a single crystal)."], "ground_state": {"method": "r²SCAN", "program": "dft", "energy_above_hull_meV_per_atom": 0, "magnetic_order": "antiferromagnetic"}, "notes_on_the_results": {"notes": ["Europium's couplings are weak, so they can be sensitive to the PAW data, to the U, and to the orbitals on which that acts, which here are orthogonalised pseudo-atomic ones.", "In this calculation it is a metal.", "All of one atom's couplings add up to: Eu +5.71 meV. In such a sum each counts as positive where it favours this order. The model fades them out between 12 and 24 Å, and each sum is of the faded ones, though the chief couplings are given whole. In the model, parallel spins lie 6.1 meV per spin above this order, with the structure held.", "In the model this order is stable against every small turn, so no spiral, canting or other order lies lower. But the DFT code, with all the couplings that its k-mesh gives and none faded out, warned that the order is unstable. So it is doubtful that the order holds, though the model keeps it.", "Couplings that oppose this order cancel 36% of those that favour it. The Monte Carlo's figure is sensitive to errors in that share.", "The magnons are from linear spin-wave theory without anisotropy, and long waves travel at 1.4 km/s in the fastest direction. The long waves' speed in the slowest direction couldn't be settled. But the long waves depend too much on distant couplings for that to be given as a value. The higher magnons would be broadened by the electrons' spin flips.", "The response is on a k-mesh of 648 points, with a smearing of 0.1 eV.", "A metal's distant couplings converge slowly. In our test on 142 metals of up to 16 atoms, by the force theorem, a k-mesh 1.5 times as fine, with the couplings faded out by 36 Å, changed the mean-field temperature by a median 1%. It changed those stiffnesses and magnon speeds that we would give as values by a median 3%, and one in ten by over 14%, and it reversed the order's stability against small turns in 9 of the metals.", "The remaining notes are on the crystal's structure and ground state.", "Learned potentials relaxed some other structures of this formula and put them higher, and DFT didn't calculate them, so one may still be lower."]}, "run_times": {"this_property": ["r²SCAN+U single point (10 atoms, 100 k-points, spin-polarised, light settings): 17 s on 4 vCPUs (AMD EPYC).", "r²SCAN+U single point with exchange couplings (10 atoms, 648 k-points, spin-polarised): 6.0 min on 16 vCPUs (Intel Xeon).", "UppASD, classical Heisenberg Monte Carlo temperature scan with the model's ground state and spin waves (2 spins and 680 couplings per cell, supercells of some thousands of spins): 5.3 min on 2 vCPUs (Intel Xeon).", "Together these used 1.8 vCPU-hours."]}}